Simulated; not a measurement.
{"formula": "SrBi2Nb2O9", "space_group": "Cmc2_1", "property": "an insulator's gap by GW with its levels iterated, and r²SCAN's screening held", "method": {"name": "evGW₀, starting from the crystal as relaxed in r²SCAN", "program": "VASP 6.6.1; our DFT code", "as_run": ["evGW₀, by VASP on top of our DFT code's G₀W₀, on the structure that r²SCAN relaxed in our DFT code, without spin–orbit coupling or phonons. The levels in G are iterated, while the orbitals and the screening stay r²SCAN's."], "by_quantity": ["band gap, least direct gap: evGW₀"], "in_general": "The quasiparticle levels are put back into the Green's function until they reproduce themselves, while the orbitals and the screening stay r²SCAN's. That suits s and p semiconductors, and fails where r²SCAN's bands are poor. Spin–orbit coupling and phonons are left out. On nine simple solids it missed measured gaps, with phonons' effect removed, by 0.1 eV on average and 0.4 at worst. Our DFT code calculates the first step and VASP the further cycles. Our own scripts extrapolate the first step in plane waves and k-points, add the cycles' change, and interpolate onto denser bands."}, "notes": ["evGW₀, by VASP on top of our DFT code's G₀W₀, on the structure that r²SCAN relaxed in our DFT code, without spin–orbit coupling or phonons. The levels in G are iterated, while the orbitals and the screening stay r²SCAN's."], "structure": {"cell": {"a": 24.981, "b": 5.573, "c": 5.591}, "sites": [["Sr", "4a", 0, 0.25, 0], ["Bi", "8b", 0.1998, 0.2188, 0.078], ["Nb", "8b", 0.0835, 0.2504, 0.4966], ["O", "4a", 0, 0.297, 0.4636], ["O", "8b", 0.0675, 0.0188, 0.7378], ["O", "8b", 0.0847, 0.4754, 0.1987], ["O", "8b", 0.1567, 0.1833, 0.4613], ["O", "8b", 0.2501, 0.479, 0.2829]], "relaxed_in": "r²SCAN", "starting_structure": "a calculated one from the Materials Project"}, "values": {"band_gap_by_evGW₀_in_eV": 4.18, "least_direct_gap_by_evGW₀_in_eV": 4.18}, "notes_on_the_results": {"notes": ["Band gap by evGW₀: 4.18 eV, direct, at the zone-boundary point k = (1, 0, 0). Other k-points, in another valley or along a flat band, lie so near an edge in energy that whether the gap is direct is too close to tell. Taken at face value, the valence band is 0.04 eV lower at the zone-boundary point k = (0.5, 0.5, 0.5) than at the zone-boundary point k = (1, 0, 0), and the conduction band is about as high at Γ as at the zone-boundary point k = (1, 0, 0). Here k is in the reciprocal axes of the conventional cell.", "Between the two edge states r²SCAN gives a gap of 2.82 eV, one step of GW from it gives 3.98 and evGW₀ gives 4.18.", "One step keeps only the share Z of the correction, 0.76 at the top and 0.79 at the bottom, and iterating the levels restores part of the rest.", "Convergence: the first step is our DFT code's, extrapolated in its k-mesh and basis, with a remainder that is fitted to higher cutoffs in small cells. What the cycles add to it is VASP's, on 6 k-points with the screening cut off at 100 eV. The numerical error is about ±0.10 eV, its largest part from the first step's extrapolations.", "Spin–orbit coupling changes r²SCAN's gap by under 0.02 eV, which isn't included."], "on_the_method": {"caveats": ["The numerical error is about ±0.10 eV, its largest part from the first step's extrapolations."], "uncertainty_of_the_calculation": {"band gap": "0.1 eV"}}}, "run_times": {"this_calculation": ["Our DFT code, G₀W₀@r²SCAN quasiparticle energies with their ground state, 3 runs (28 atoms): from 30 s (9 k-points, 1,004 bands, 100 eV screening cutoff) to 2.2 min (20 k-points, 1,004 bands, 100 eV screening cutoff) on 16 vCPUs (AMD EPYC), summing to 3.5 min.", "Our DFT code, G₀W₀@r²SCAN quasiparticle energies with their ground state, 2 runs (28 atoms, 4 k-points): 27 s (1,004 bands, 100 eV screening cutoff) and 54 s (1,087 bands, 105 eV screening cutoff) on 4 vCPUs (AMD EPYC).", "Our DFT code, G₀W₀@r²SCAN quasiparticle energies with their ground state (28 atoms, 4 k-points, 3,840 bands, 260 eV screening cutoff): 3.0 min on 60 vCPUs (AMD EPYC).", "Our DFT code, r²SCAN single point with band energies, 3 runs (28 atoms, 36 k-points): from 16 s to 21 s (both of those: bands at 1 k-point) on 4 vCPUs, summing to 54 s.", "Our DFT code, r²SCAN+SOC single point with band energies (28 atoms, 36 k-points, with a search for the band edges over many further k-points): 57 s on 16 vCPUs (Intel Xeon)."]}}